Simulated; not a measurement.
{"defect": "Cl in place of O", "place": "10.2 Å from the electrode's outer plane at interface 1, in the monoclinic HfO₂", "stack": "monoclinic HfO₂(010) between TiN(001) electrodes with 3.7 more O per nm²", "series": ["Cl in place of O, in a stack of monoclinic HfO₂(010) between TiN(001) electrodes with 3.7 more O per nm², by its depth", "Impurities in place of O in the middle of the oxide, in a stack of monoclinic HfO₂(010) between TiN(001) electrodes with 3.7 more O per nm², by the element", "Cl in place of O in the middle of the oxide, for monoclinic HfO₂ between electrodes, by the electrode"], "model": "The clean cell has 296 atoms and an area of 107 Å², with sides of 10.6 and 10.7 Å. It repeats the electrode and the oxide with no vacuum, so it's a shorted capacitor with two interfaces, whose outer planes of metal are 21.8 Å apart. The electrode is 5 atomic planes of rock-salt TiN(001). It's strained by +2.5% and −3.0% in the plane, to fit the oxide, which has r²SCAN's lattice. The oxide has 4 O atoms beyond its formula for each interface. From interface 1 to 2, its planes of 8 cations have 12, 16, 16, 16, 16, 16, 16 and 12 O atoms before, between and after them. The learned potential PET-MAD annealed its faces from 2200 K, with springs that kept the electrode whole and the layers from mixing. r²SCAN took the lowest of 3 such stacks, tried 14 local disturbances on it (none of the last round lowered it by over 0.06 eV), and relaxed its atoms and period. It is one model, and a real interface has many structures. ", "method": "Plane-wave PAW DFT, with waves that fade out about a cutoff of 510 eV and end at 561, a shifted 2×2×1 k-mesh and 0.2 eV of Gaussian smearing, extrapolated to none. The meta-GGA r²SCAN and the screened hybrid HSE06 each relaxed all the atoms, and the meta-GGA LAK is a single point on r²SCAN's structures. Each functional's last run had a search for lower electronic states, and a free spin unless a note says otherwise. A hybrid gives the oxide the widest gap of these, and is the least suited to the metal. The learned potential PET-MAD relaxed 13 starts at this site. r²SCAN relaxed 3 of the resulting forms, and then the lowest with its ions moved as for a higher and a lower charge. HSE06 began from r²SCAN's lowest, from any near rival of another charge, and with those moves if a level lay near the Fermi level. Before r²SCAN's lowest form was chosen, another learned potential relaxed 64 distortions of the best so far, which gave no new form to try. The lattice is the clean stack's. Every formation energy includes r²SCAN's step to a 4×4×1 mesh, which is −0.02 eV. The oxide's band edges are its bulk's in the same functional, lined up by the potential at its inner atoms. The cell is neutral, so any charge on the defect comes from the electrodes, whose Fermi level sets it. Every value is for this cell's 9.4 × 10¹³ defects per cm², with no correction to a lone defect. Inside the oxide that density favours smaller charges, lowers a positive defect's levels and raises a negative one's. No value has vibrations or temperature.", "known_errors": "Against 10 measured barriers for electrons, in stacks with stoichiometric interfaces, HSE06 was 1.34 eV off on average (42% of their size), mostly too low. That failed our check, as it did no better between like cases than predicting no change. Against 8 measured barriers for electrons, in stacks with oxidised interfaces, HSE06 was 0.80 eV off on average (25% of their size), mostly too low. That failed our check, as it did no better between like cases than predicting no change. A defect's shift of the barrier had the measured sign in 9 of 9 cases in HSE06, as a median over sites, though 7 of those medians were under 0.1 eV. No formation energy or size of a shift was checked. Where this model's barriers differ from a real gate's, a defect inside the oxide can take another charge there, and its energy differs by about its charge times that. In r²SCAN, doubling the cell's area (at one k-point) lowered the formation energies of charged defects inside the oxide by 0.07 to 0.21 eV in HfO₂ (four cases, averaging 3.5% of their mean size) and by 0.4 to 0.5 eV in SiO₂ (three, 23%). It moved two in amorphous Al₂O₃ by −0.1 and +0.7 eV, the second of which had rebuilt the small cell's glass, and two at an interface by up to 0.06 eV. A harder search, from other random starts, agreed within 0.02 eV in 22 of 23 sampled cases, and lowered one O vacancy in a glass by 1.4 eV (23%). Both used only PET-MAD. Further starts from another learned potential lowered 5 of 50 cases by over 0.1 eV, by a median of 0.4 eV (19%) and up to 4.8, and the method says whether this case had those. No search annealed, so a lower form can still be missed, above all in a glass.", "notes": ["In HSE06 and r²SCAN the bonding also changed over 5 Å from the defect (5 bonds), which is particular to this model, and the bands' shifts include that dipole."], "conventions": "A formation energy exchanges atoms with Cl₂ molecules and O₂ molecules. Edges and peaks count from the Fermi level, and the near atoms' places from the defect, with z rising through the oxide from interface 1 to 2. The barrier runs from the Fermi level to the oxide's conduction edge, and HSE06's is for its own relaxed stack. The bands' shift fades towards a far electrode because the two are shorted. A peak is one in the density of Kohn–Sham states on the oxide's atoms near the defect, between −5 and +2.8 eV, and isn't a charge transition level. An orbital of both spins that lay wholly on those atoms would count as two states. The defect's charge state counts from the clean site, and is inferred from the count of electrons, the spin and the electrode's gain of Bader electrons, where those agree. Other charge states are given if they were found within 0.7 eV in r²SCAN, or 0.35 in HSE06. The electrode's gain is a tenth to four fifths of the charge, since the oxide's polarisation offsets part of it, and its outer layer can take part.", "the_site_in_the_clean_stack_in_r²SCAN": [{"atom": "O198", "bonds_angstrom": ["Hf 2.03", "Hf 2.06", "Hf 2.13"], "bader_charge": -1.34}], "formation_energy_eV": {"HSE06": 4.77, "LAK": 4.93, "r²SCAN": 4.56}, "inferred_charge_state": {"HSE06": "+1", "LAK": "+1", "r²SCAN": "+1"}, "electron_barrier_of_the_clean_interface_eV": {"HSE06": 1.87, "LAK": 1.81, "r²SCAN": 1.71}, "agreement_of_the_functionals": {"formation_energy": "the same sign in all, with a spread of 0.37 eV, or 8% of its mean size"}, "relaxed_structure": {"HSE06": {"bonds_angstrom": {"Cl297": {"Hf206": 2.4, "Hf182": 2.41, "Hf202": 2.53}}, "new_bonds_between_host_atoms_angstrom": {"N21–Hf278": 2.58, "N116–Hf130": 2.5}, "broken_bonds_angstrom": {"Hf130–O149": 3.21, "O258–Hf278": 3.12}, "largest_move_of_a_host_atom_angstrom": {"within 5 Å": 0.38, "beyond": 0.44}, "near_atoms_angstrom": {"Cl297": [0.0, 0.0, 0.0], "Hf206": [-0.46, 2.12, 1.04], "Hf182": [0.65, -1.17, -2.01], "Hf202": [-2.26, -1.02, 0.51], "O192": [-0.95, -2.31, -0.75], "O222": [0.42, 0.91, 2.47], "O186": [2.37, -0.04, -1.22], "O210": [-2.16, 0.82, 1.53], "O218": [-0.85, -1.84, 2.0], "O194": [0.85, 2.72, -0.54], "O174": [0.54, 0.66, -2.9], "O195": [1.73, -2.43, -0.67], "O185": [-3.0, 0.05, -1.04], "O213": [1.81, -1.84, 1.87], "O190": [-1.78, 2.68, -0.63], "Hf201": [3.14, -0.99, 0.4], "Hf208": [0.41, -3.22, 0.85]}}, "r²SCAN": {"bonds_angstrom": {"Cl297": {"Hf206": 2.4, "Hf182": 2.41, "Hf202": 2.54}}, "new_bonds_between_host_atoms_angstrom": {"N21–Hf278": 2.6, "N116–Hf130": 2.54, "Hf129–O292": 2.81}, "broken_bonds_angstrom": {"Hf130–O149": 3.22, "O258–Hf278": 3.14}, "largest_move_of_a_host_atom_angstrom": {"within 5 Å": 0.38, "beyond": 0.45}}}, "other_minima_without_the_electronic_search": {"r²SCAN": [{"eV_higher": 0.09, "bonded_to": "three Hf"}]}, "electrons": {"HSE06": {"oxide_edges_nearest_the_defect_in_the_clean_stack_eV": {"valence": -3.81, "conduction": 1.87}, "those_edges_as_the_layer_of_defects_shifts_them_eV": {"valence": -3.95, "conduction": 1.73}, "peaks_that_it_adds_in_that_gap": "none found", "bader_electrons_gained_by_the_electrode": 0.63, "bader_charges": {"Cl297": -0.69, "Hf206": 2.7, "Hf182": 2.72, "Hf202": 2.73}, "their_changes_from_the_clean_stack": {"Hf206": -0.08, "Hf182": -0.05, "Hf202": -0.04}, "spin_on_the_near_atoms_muB": 0.0, "shift_of_the_oxide's_bands_eV_by_distance_from_that_interface": {"4 Å": -0.01, "7 Å": -0.11, "11 Å": -0.13, "15 Å": -0.05, "18 Å": 0.01}}, "LAK": {"oxide_edges_nearest_the_defect_in_the_clean_stack_eV": {"valence": -2.99, "conduction": 1.81}, "those_edges_as_the_layer_of_defects_shifts_them_eV": {"valence": -3.17, "conduction": 1.64}, "peaks_that_it_adds_in_that_gap": "none found", "bader_electrons_gained_by_the_electrode": 0.63, "bader_charges": {"Cl297": -0.71, "Hf206": 2.71, "Hf182": 2.73, "Hf202": 2.74}, "their_changes_from_the_clean_stack": {"Hf206": -0.07, "Hf182": -0.05, "Hf202": -0.03}, "spin_on_the_near_atoms_muB": 0.0, "shift_of_the_oxide's_bands_eV_by_distance_from_that_interface": {"4 Å": -0.03, "7 Å": -0.14, "11 Å": -0.17, "15 Å": -0.08, "18 Å": 0.0}}, "r²SCAN": {"oxide_edges_nearest_the_defect_in_the_clean_stack_eV": {"valence": -2.87, "conduction": 1.71}, "those_edges_as_the_layer_of_defects_shifts_them_eV": {"valence": -3.04, "conduction": 1.54}, "peaks_that_it_adds_in_that_gap": "none found", "bader_electrons_gained_by_the_electrode": 0.62, "bader_charges": {"Cl297": -0.69, "Hf206": 2.65, "Hf182": 2.67, "Hf202": 2.69}, "their_changes_from_the_clean_stack": {"Hf206": -0.07, "Hf182": -0.06, "Hf202": -0.04}, "spin_on_the_near_atoms_muB": 0.0, "shift_of_the_oxide's_bands_eV_by_distance_from_that_interface": {"4 Å": -0.03, "7 Å": -0.14, "11 Å": -0.16, "15 Å": -0.08, "18 Å": 0.01}}}, "run_times": ["search of the defect's forms with the learned potential PET-MAD (296 atoms): 172 s on 16 vCPUs (AMD EPYC).", "relaxation with r²SCAN, 2 runs (296 atoms): 136 to 1,001 s each on 16 vCPUs (AMD EPYC, Intel Xeon 6975P-C).", "single point with r²SCAN, 4 runs (296 atoms): 256 to 2,390 s each on 32 vCPUs (AMD EPYC, AMD EPYC 9755).", "relaxation with r²SCAN, 5 runs (296 atoms): 655 to 894 s each on 32 vCPUs (AMD EPYC, Intel Xeon).", "relaxations with a learned potential, and not DFT (296 atoms): 9 s on one shared H100.", "single point with HSE06, 2 runs (296 atoms): 221 to 270 s each on one H100.", "relaxation with HSE06, 2 runs (296 atoms): 43 to 63 s each on one H100.", "single point with HSE06 (296 atoms): 195 s on one H200.", "relaxation with HSE06 (296 atoms): 1,454 s on 60 vCPUs (AMD EPYC).", "run in the DFT code that needed a larger machine (296 atoms): 1,044 s on 60 vCPUs (Intel Xeon).", "single point with LAK, 2 runs (296 atoms): 731 to 1,834 s each on 32 vCPUs (AMD EPYC, Intel Xeon)."]}